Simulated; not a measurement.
{"formula": "RbV2PS10", "space_group": "Pc", "property": "relaxed structure and formation energy", "method": {"name": "r²SCAN+rVV10", "program": "dft"}, "notes": ["DFT took every step of the relaxation. No distortion of lower symmetry was looked for, except any that an order of spins or orbitals brings, so the crystal may be unstable against one.", "The hull is built from a list of measured and predicted phases of these elements, in the same method. Most of those were relaxed by a learned potential and then loosely by DFT, which in a few left the potential's cell as it was.", "In our tests the cohesive energies of 22 transition metals missed by 0.4 eV per atom on average, and a compound carries its elements' errors in proportion.", "A label such as V1 counts that element's sites, in the structure's order.", "The formation energy is relative to bcc Rb, bcc V, black P (measured enthalpies usually start from red P or else from white P, which lies higher) and orthorhombic S₈.", "Our list of phases has no other structure of this formula, so none was compared.", "Its gap is called direct or indirect in the zone of the magnetic cell, which is twice as large as the crystal's primitive cell and folds its bands.", "Without a U, the gap in r²SCAN+rVV10 of a compound with moments on an open d shell can be several times too narrow.", "r²SCAN+rVV10 can choose the wrong magnetic order, or give one to a crystal that really has none."], "caution": "Some of these results are doubtful; see the notes after them.", "values": {"formation_energy_eV_per_atom": -0.769, "energy_above_hull_meV_per_atom": 0, "cohesive_energy_eV_per_atom": 3.98, "band_gap_eV": 1.51, "gap_is_direct": true, "least_direct_gap_eV": 1.51, "density_g_per_cm3": 2.85, "volume_Å3_per_atom": 22.44, "magnetic_order": "antiferromagnetic", "kind_of_order_is_decided_in_this_method": true, "net_moment_μB_per_formula_unit": 0.0, "dimensions_of_bonding": 3, "is_polar": true, "nearest_neighbours_Å": {"P–S": 1.98, "S–S": 2.0, "V–S": 2.38, "Rb–S": 3.35}, "neighbours": {"Rb": "10 S at 3.35 to 3.81 Å [1 more S at 4.07 Å]", "V1 and V2": "8 S at 2.38 to 2.55 Å and 1 V at 2.99 Å", "P": "4 S at 1.98 to 2.09 Å", "S1": "1 S at 2.00 Å and 2 V at 2.40 and 2.46 Å", "S2, S3, S4 and S8": "1 S at 2.00 to 2.03 Å, 2 V at 2.38 to 2.47 Å and 1 Rb at 3.49 to 3.81 Å", "S5": "1 P at 2.04 Å, 1 V at 2.49 Å (P–S–V 90°) and 1 Rb at 3.66 Å", "S6": "1 P at 2.05 Å, 1 V at 2.55 Å (P–S–V 90°) and 2 Rb at 3.35 and 3.68 Å", "S7": "1 P at 2.09 Å and 2 V at 2.52 and 2.53 Å", "S9": "1 S at 2.02 Å, 2 V at 2.39 and 2.49 Å and 1 Rb at 3.38 Å", "S10": "1 P at 1.98 Å and 2 Rb at 3.39 and 3.56 Å"}, "shortest_distances_of_other_pairs_Å": {"Rb–P": 3.91}, "lowest_mixture_of_other_formulas": [{"formula": "VS4", "space_group": "C2/c", "share_of_atoms": 0.536, "formation_energy_eV_per_atom": -0.661, "structure_is_from": "the Materials Project"}, {"formula": "RbVPS5", "space_group": "C2/m", "share_of_atoms": 0.286, "formation_energy_eV_per_atom": -0.919, "structure_is_by_analogy": true}, {"formula": "Rb2P2S6", "space_group": "Immm", "share_of_atoms": 0.179, "formation_energy_eV_per_atom": -0.821, "structure_is_from": "the Materials Project"}], "energy_above_that_mixture_meV_per_atom": -6}, "structure": {"cell": {"a": 6.915, "b": 7.45, "c": 12.808, "beta": 107.76}, "sites": [["Rb", "2a", 0, -0.0079, 0], ["V", "2a", 0.4571, 0.4312, 0.7744], ["V", "2a", 0.4671, 0.436, 0.4965], ["P", "2a", 0.6157, 0.0947, 0.6636], ["S", "2a", 0.2153, 0.3718, 0.3254], ["S", "2a", 0.2153, 0.3702, 0.8689], ["S", "2a", 0.2097, 0.4364, 0.5944], ["S", "2a", 0.3982, 0.3485, 0.1258], ["S", "2a", 0.4141, 0.0997, 0.7513], ["S", "2a", 0.4747, 0.094, 0.4979], ["S", "2a", 0.7194, 0.3595, 0.6802], ["S", "2a", 0.7146, 0.3894, 0.3959], ["S", "2a", 0.7039, 0.3626, 0.9572], ["S", "2a", 0.8255, 0.0933, 0.213]], "relaxed_in": "r²SCAN+rVV10", "before_relaxation": {"source": "a guess, made by putting other elements into another crystal's structure, and relaxing or resizing it with learned potentials", "space_group": "Pc", "cell": {"a": 7.347, "b": 8.139, "c": 12.522, "beta": 109.93}, "sites": [["Rb", "2a", 0, 0.0009, 0], ["V", "2a", 0.4805, 0.4496, 0.7835], ["V", "2a", 0.483, 0.4437, 0.4924], ["P", "2a", 0.6224, 0.13, 0.6693], ["S", "2a", 0.2376, 0.3779, 0.3187], ["S", "2a", 0.2405, 0.386, 0.8619], ["S", "2a", 0.2473, 0.4504, 0.5916], ["S", "2a", 0.4237, 0.3516, 0.1256], ["S", "2a", 0.4497, 0.1411, 0.7661], ["S", "2a", 0.467, 0.1329, 0.4997], ["S", "2a", 0.7227, 0.3721, 0.6867], ["S", "2a", 0.7242, 0.3811, 0.4082], ["S", "2a", 0.7243, 0.3863, 0.9628], ["S", "2a", 0.8146, 0.0496, 0.2139]]}}, "notes_on_the_results": {"notes": ["The crystal's relaxation moved far from the starting structure.", "Through its 8 S, each V shares faces with 2 V, and an edge with 1 P. Through its 4 S, P shares edges with 2 V. That count leaves out Rb."], "on_the_method": {"known_error": "On compounds with a large volume per atom in our tests, it missed measured formation enthalpies by 0.06 eV per atom and volumes by 1.7% on average. Its competing phases and elements may have used any of our builds. Put on one zero, their energies agreed within 0.13 meV per atom in nine of ten, but about one magnetic run in fifty ended in another state."}}, "run_times": {"relaxation_and_ground_state": ["The learned potential PET-OMat, first guess at the structure, which DFT may not use (28 atoms): 12 s on 4 vCPUs (Intel Xeon).", "r²SCAN+rVV10 single point, 30 runs: from 7 s (28 atoms, 12 k-points, spin-polarised, light settings) to 85 s (28 atoms, 60 k-points, spin-polarised, light settings) on 16 vCPUs, summing to 12 min.", "r²SCAN+rVV10 single point (28 atoms, 12 k-points, light settings): 18 s on 4 vCPUs (Intel Xeon).", "r²SCAN+rVV10 relaxation, 5 runs (spin-polarised): from 9.1 min (28 atoms, 12 k-points, 9 steps) to 41 min (56 atoms, 18 k-points, 12 steps) on 16 vCPUs, summing to 2.2 h.", "r²SCAN+rVV10 relaxation, 8 runs: from 11 s (28 atoms, 36 k-points, 2 steps) to 76 s (56 atoms, 12 k-points, spin-polarised, 8 steps) on 16 vCPUs, summing to 5.3 min.", "r²SCAN+rVV10 single point (28 atoms, 60 k-points, spin-polarised, light settings): 8.5 min on 16 vCPUs (Intel Xeon).", "r²SCAN+rVV10 single point with band energies, 2 runs (56 atoms, 32 k-points, spin-polarised): 4.1 min (bands at 31 k-points) and 4.2 min (bands at 50 k-points) on 16 vCPUs (Intel Xeon).", "Together these used 43 vCPU-hours."]}}